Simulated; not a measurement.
{"formula": "ZrRhPdZn", "space_group": "I-4m2", "property": "optical response and colour of a metal", "method": {"name": "r²SCAN", "program": "dft", "known_error": "In our tests on 21 metals, its reflectance near 633 nm missed the measured one by 4 percentage points in the median, but by 19 to 28 in copper, TiN and AuAl₂, and in an earlier test by 38 in VN."}, "notes": ["The spectrum is that of independent particles, without local fields or spin–orbit coupling. The free electrons' damping isn't calculated, but taken as 0.1 eV. The transitions between bands are smeared by 0.1 eV, and their lifetimes, which would smooth peaks and dips, are left out.", "A reflectance is a flat surface's at normal incidence, and the colour is that of its mirror reflection in daylight. They and ε are means over polarisations. The film is free-standing and has that mean ε, and the sunlight is AM1.5G. The sphere is far smaller than the wavelength, and a value for a range is a mean over photon energy. The dip is the lowest clear local minimum from 390 to 750 nm, and its place is only rough.", "The lowest plasmon is taken as the first energy at which ε₁ rises through zero with an ε₂ under 2, or under 5 if that zero is sharp. The strongest peak of energy loss can lie far higher. Over 8 eV ε₁ often grazes zero, so the plasmon can be many eV wide, and another zero could have counted. Its energy hasn't been tested against measurement."], "structure": {"cell": {"a": 4.162, "c": 7.249}, "sites": [["Zr", "2a", 0, 0, 0], ["Rh", "2c", 0, 0.5, 0.25], ["Pd", "2d", 0, 0.5, 0.75], ["Zn", "2b", 0, 0, 0.5]], "relaxed_in": "r²SCAN", "starting_structure": "a calculated one from the Alexandria database"}, "values": {"unscreened_plasma_energy_of_free_electrons_eV": 4.73, "least_unscreened_plasma_energy_over_polarisations_eV": 2.84, "polarisation_of_plasmon_and_onset": "along c", "lowest_plasmon_eV": 13.83, "interband_onset_eV": null, "reflectance_percent": {"450 nm": 49, "550 nm": 50, "633 nm": 51, "650 nm": 51}, "permittivity_at_633_nm": {"ε1": 3.7, "ε2": 22}, "dip_in_reflectance": {"wavelength_nm": 420, "reflectance_percent": 47}, "interband_ε2": {"0.5 eV": 17, "0.75 eV": 17, "1 eV": 30, "1.25 eV": 29, "1.5 eV": 24, "2 eV": 21, "3 eV": 16, "5 eV": 12}, "colour_CIELAB": {"L*": 76, "a*": -1, "b*": 1, "C*": 1}, "sunlight_absorbed_by_an_opaque_piece_percent": 43, "daylight_through_a_10_nm_film_percent": 22, "width_of_hyperbolic_range_eV": 0.28, "absorption_of_a_small_sphere_in_water_um2_per_um3": {"400 to 700 nm": 13, "700 to 1350 nm": 5.0}, "mean_interband_ε2_from_800_to_2500_nm": 24}, "ground_state": {"method": "r²SCAN", "program": "dft", "energy_above_hull_meV_per_atom": 15, "magnetic_order": "none"}, "notes_on_the_results": {"notes": ["The free electrons' plasma energy is 4.73 eV (2.8 across c and 7.1 along c). The plasmon is given for light polarised along c, where the crystal conducts best. That polarisation's ε₁ first rises through zero at 1.82 eV, but with an ε₂ of 10 that is too damped to count as a plasmon. The lowest zero that is sharp, or has little loss, is the plasmon at 13.83 eV.", "Up to 8 eV, the mean ε₂ of the transitions between bands has a local peak of 30 at 1.1 eV. For light polarised along c, the ε₂ of the transitions between bands is already over 1 at 0.3 eV, the lowest energy that is looked at, so no onset is given. A clear window, in which it stays under 1 just above the plasmon, is looked for only where the plasmon lies under 5 eV.", "At 633 nm, by axis, ε is 4.8 + 26i across c and 1.7 + 12i along c. Depending on the polarisation, it reflects 56% across c and 42% along c, a contrast of 13 points by the unrounded values.", "The absorption of a small sphere of it in water has no strong, clear peak between 0.5 and 5 eV, but rises to 42 μm² per μm³ by 5 eV. The sphere's plasmon needs ε₁ near −3.5 and a small ε₂.", "From 0.63 eV to 0.91 eV the crystal is hyperbolic: ε₁ is negative for one polarisation and positive for another, and in both larger in size than ε₂. The loss matters least at 0.76 eV, where ε is 29 + 22i across c and −57 + 23i along c. Its lower end is set by the positive ε₁, and just beyond it ε is 19 + 19i across c. Its upper end is set by the positive ε₁, and just beyond it ε is 31 + 31i across c."]}, "run_times": {"this_property": ["r²SCAN single point with independent-particle optics (4 atoms, 972 k-points, 486-point k-mesh for the optics, 65 bands, k·p interpolation between the k-points): 41 s on 4 vCPUs (AMD EPYC)."]}}